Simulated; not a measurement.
{"formula": "Rb2ZnGe", "space_group": "Cmcm", "property": "relaxed structure and formation energy", "method": {"name": "r²SCAN", "program": "dft", "known_error": "On alloys and other crystals with few anions or none in our tests, it missed measured formation enthalpies by 0.05 eV per atom and volumes by 1.5% on average. Its competing phases and elements may have used any of our builds. Put on one zero, their energies agreed within 0.13 meV per atom in nine of ten, but about one magnetic run in fifty ended in another state."}, "notes": ["A learned potential took the relaxation's first steps, and DFT finished it. No distortion of lower symmetry was looked for, except any that an order of spins or orbitals brings, so the crystal may be unstable against one.", "The hull is built from a list of measured and predicted phases of these elements, in the same method. Most of those were relaxed by a learned potential and then loosely by DFT, which in a few left the potential's cell as it was.", "The formation energy is relative to bcc Rb, hcp Zn and diamond Ge.", "Our list of phases has no other structure of this formula, so none was compared."], "structure": {"cell": {"a": 10.972, "b": 7.903, "c": 6.402}, "sites": [["Rb", "8g", 0.1667, 0.3519, 0.25], ["Zn", "4a", 0, 0, 0], ["Ge", "4c", 0, 0.7736, 0.25]], "relaxed_in": "r²SCAN", "before_relaxation": {"source": "a calculated one from the Alexandria database", "space_group": "Cmcm", "cell": {"a": 11.074, "b": 8.005, "c": 6.493}, "sites": [["Rb", "8g", 0.1686, 0.3524, 0.25], ["Zn", "4a", 0, 0, 0], ["Ge", "4c", 0, 0.7711, 0.25]]}}, "values": {"formation_energy_eV_per_atom": -0.18, "energy_above_hull_meV_per_atom": 0, "cohesive_energy_eV_per_atom": 1.89, "band_gap_eV": 0.7, "gap_is_direct": false, "least_direct_gap_eV": 0.77, "density_g_per_cm3": 3.7, "volume_Å3_per_atom": 34.69, "magnetic_order": "none", "dimensions_of_bonding": 3, "is_polar": false, "nearest_neighbours_Å": {"Zn–Ge": 2.4, "Rb–Rb": 3.66}, "neighbours": {"Rb": "7 Rb at 3.66 to 4.35 Å, 4 Zn (2 at 3.69 and 2 at 4.16 Å) and 4 Ge (1 at 3.71, 1 at 3.80 and 2 at 3.82 Å)", "Zn": "2 Ge at 2.40 Å (180° apart), 2 Zn at 3.20 Å and 8 Rb (4 at 3.69 and 4 at 4.16 Å)", "Ge": "2 Zn at 2.40 Å (84° apart) and 8 Rb (2 at 3.71, 2 at 3.80 and 4 at 3.82 Å)"}, "lowest_mixture_of_other_formulas": [{"formula": "RbGe", "space_group": "P-43n", "share_of_atoms": 0.5, "formation_energy_eV_per_atom": -0.277, "structure_is_from": "the Materials Project"}, {"formula": "RbZn13", "space_group": "Fm-3c", "share_of_atoms": 0.269, "formation_energy_eV_per_atom": -0.082, "structure_is_from": "the Materials Project"}, {"formula": "Rb", "share_of_atoms": 0.231}], "energy_above_that_mixture_meV_per_atom": -19}, "notes_on_the_results": {"notes": ["The relaxed crystal is itself among the listed phases, one built by analogy with a form of Na₂ZnGe.", "No moments survive from a start with parallel spins.", "The band gap is indirect, from the zone-boundary point k = (1, 0, 0) to a point near k = (0, 0.07, 0). The least direct gap lies at a point near k = (0, 0.04, 0). Here k is in the reciprocal axes of the conventional cell.", "At its size, the gap in r²SCAN is typically 20 to 40% too narrow, by our tests, and can be under half the real one."]}, "run_times": {"relaxation_and_ground_state": ["The learned potential PET-MAD, first guess at the structure, which DFT may not use (8 atoms): 18 s on 4 vCPUs (Intel Xeon).", "r²SCAN single point, 3 runs (8 atoms): from 8 s (36 k-points, spin-polarised) to 13 s (144 k-points) on 4 vCPUs, summing to 31 s.", "r²SCAN relaxation (8 atoms, 72 k-points, 4 steps): 19 s on 4 vCPUs (Intel Xeon).", "r²SCAN single point with band energies (8 atoms, 105 k-points, bands at 100 k-points): 10 s on 16 vCPUs (Intel Xeon).", "r²SCAN single point with band energies, 4 runs (8 atoms, 105 k-points): from 6 s (bands at 8 k-points) to 7 s (bands at 7 k-points) on 4 vCPUs (AMD EPYC), summing to 26 s.", "Together these used 8.9 vCPU-minutes."]}}